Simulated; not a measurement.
{"formula": "CuAuIn2Se4", "space_group": "I-42m", "property": "Seebeck coefficient against doping and temperature", "of": {"carriers": "electrons"}, "method": {"name": "Boltzmann equation at a constant relaxation time, on r²SCAN's bands with spin–orbit coupling and without rVV10", "program": "The DFT code and BoltzTraP2 26.3.1", "known_error": "In our tests on six undoped semimetals at 300 K, it had the wrong sign in four, and missed the measured coefficients by 9 to 177 μV/K. In later tests with the DFT code on ScAs and WSi₂, whose bands overlap by over 1 eV, it had the right signs, and missed their small coefficients by up to 7 μV/K. In our tests on 18 doped crystals with gaps under 1 eV in r²SCAN, it missed 76 measured coefficients by 24 μV/K in the median, and nine in ten by under 100."}, "notes": ["BoltzTraP2 interpolated the bands from 176 k-points that symmetry leaves distinct, and misses further points near the edges by about 3 meV.", "The undoped values hang on the gap, and the coefficient above all on the assumption that electrons and holes have the same relaxation time.", "Each mass is that of one parabolic band with as many electrons and the same conductivity or Seebeck coefficient. Those are of the electrons alone, and count the undoped crystal's own among them.", "The values without an axis are for grains of all orientations side by side.", "While one sign of carrier conducts, the coefficient depends on how the relaxation time changes with energy, and not on its length. The second set of values has scattering in proportion to the density of states, which in doped crystals missed measurements by more, nearly always falling short, and sometimes had the wrong sign.", "Doping only moves the Fermi level in the static crystal's bands, which is crude at 10²¹ per cm³. Phonon drag and polarons are left out, and whether the crystal can be so doped or so heated isn't calculated.", "The remaining notes are on the crystal's structure and ground state.", "r²SCAN+rVV10 puts Cu's and Ag's filled d levels too high, so such a compound's gap is typically 0.6 to 1.1 eV too narrow, and can close."], "caution": "Some of these results are doubtful; see the notes after them.", "structure": {"cell": {"a": 5.918, "c": 11.695}, "sites": [["Cu", "2a", 0, 0, 0], ["Au", "2b", 0, 0, 0.5], ["In", "4d", 0, 0.5, 0.25], ["Se", "8i", 0.2353, 0.2353, 0.1159]], "relaxed_in": "r²SCAN+rVV10", "starting_structure": "a calculated one from the Alexandria database"}, "values": {"net_doping_per_cm3": [1e+18, 1e+19, 1e+20, 1e+21], "seebeck_coefficient_microvolt_per_K": {"300 K": [-54, -70, -27, null], "600 K": [-33, -63, -59, null], "900 K": [-28, -46, -90, null]}, "seebeck_coefficient_with_scattering_by_density_of_states_microvolt_per_K": {"300 K": [-81, -34, 0, null], "600 K": [-66, -52, 1, null], "900 K": [-56, -50, -6, null]}, "seebeck_coefficient_by_axis_microvolt_per_K": {"a": {"300 K": [-50, -67, -27, null], "600 K": [-27, -59, -59, null], "900 K": [-20, -40, -91, null]}, "c": {"300 K": [-66, -77, -27, null], "600 K": [-45, -73, -59, null], "900 K": [-44, -60, -89, null]}}, "conductivity_over_relaxation_time_1e18_per_ohm_m_s": {"300 K": [0.96, 2.0, 11, null], "600 K": [2.5, 2.9, 11, null], "900 K": [4.6, 4.8, 11, null]}, "conductivity_over_relaxation_time_by_axis_1e18_per_ohm_m_s": {"a": {"300 K": [1.0, 2.0, 11, null], "600 K": [2.6, 3.0, 11, null], "900 K": [4.6, 4.8, 11, null]}, "c": {"300 K": [0.84, 1.9, 11, null], "600 K": [2.4, 2.8, 11, null], "900 K": [4.5, 4.7, 11, null]}}, "undoped_seebeck_coefficient_microvolt_per_K": {"300 K": -42, "600 K": -29, "900 K": -26}, "undoped_seebeck_coefficient_with_scattering_by_density_of_states_microvolt_per_K": {"300 K": -87, "600 K": -67, "900 K": -56}, "undoped_seebeck_coefficient_by_axis_microvolt_per_K": {"a": {"300 K": -37, "600 K": -23, "900 K": -18}, "c": {"300 K": -52, "600 K": -41, "900 K": -42}}, "undoped_conductivity_over_relaxation_time_1e18_per_ohm_m_s": {"300 K": 0.92, "600 K": 2.5, "900 K": 4.5}, "undoped_conductivity_over_relaxation_time_by_axis_1e18_per_ohm_m_s": {"a": {"300 K": 0.98, "600 K": 2.5, "900 K": 4.6}, "c": {"300 K": 0.8, "600 K": 2.4, "900 K": 4.4}}, "undoped_carriers_of_each_sign_per_cm3": {"300 K": 3.6e+18, "600 K": 1.2e+19, "900 K": 2.6e+19}, "fermi_level_above_the_conduction_band_bottom_eV": {"300 K": [0.05, 0.12, 0.42, null], "600 K": [0.11, 0.14, 0.41, null], "900 K": [0.17, 0.18, 0.38, null]}, "conductivity_mass_in_electron_masses": {"300 K": [0.13, 0.15, 0.26, null], "600 K": [0.17, 0.17, 0.26, null], "900 K": [0.2, 0.21, 0.27, null]}, "seebeck_mass_in_electron_masses": {"300 K": [0.12, 0.12, 0.19, null], "600 K": [0.13, 0.14, 0.22, null], "900 K": [0.16, 0.16, 0.24, null]}, "highest_power_factor_over_relaxation_time_1e10_W_per_m_K2_s": {"300 K": 1.1, "600 K": 5.4, "900 K": 13}, "doping_at_that_power_factor_per_cm3": {"300 K": 1e+20, "600 K": 2e+20, "900 K": 2e+20}, "seebeck_coefficient_at_that_power_factor_microvolt_per_K": {"300 K": -28, "600 K": -60, "900 K": -88}, "gap_of_these_bands_eV": 0.01}, "ground_state": {"method": "r²SCAN+rVV10", "program": "dft", "energy_above_hull_meV_per_atom": 55, "magnetic_order": "none"}, "notes_on_the_results": {"notes": ["The undoped crystal's own electrons and holes change the coefficient by 10 μV/K or more up to 10¹⁸ per cm³ at 300 K, up to 10¹⁹ at 600 K and up to 10¹⁹ at 900 K, and the second set's often at heavier doping and lower temperature too. Those values hang on the gap, and on giving electrons and holes the same relaxation time. r²SCAN usually makes a gap too narrow. HSE06 gives these bands a gap of 0.22 eV.", "The bands have next to no gap or overlap, against a gap or overlap of under 0.05 eV without spin–orbit coupling. A narrow gap or an overlap can change much with the method, and these results with it.", "Within 0.3 eV of their bottom, the conduction bands have minima at Γ (one valley).", "If the real crystal has a gap, even HSE06 may leave it too narrow or closed, since the structure was relaxed without one, which can move the bonds that set it.", "A null Seebeck coefficient at one doping is where the Fermi level would lie over 0.5 eV beyond the gap, which wasn't calculated.", "The highest power factor is sought among the dopings of 10¹⁷ to 10²¹ per cm³ that give the coefficient the carriers' own sign, and leave the Fermi level within 0.5 eV of the gap. At 300, 600 and 900 K it is still rising at one of those limits. At 300, 600 and 900 K its coefficient is under 100 μV/K in size, so the carriers' own conduction of heat would leave a poor thermoelectric."]}, "run_times": {"this_property": ["r²SCAN single point, 2 runs (8 atoms): 14 s (75 k-points) and 29 s (432 k-points) on 4 vCPUs (Intel Xeon).", "r²SCAN single point with band energies, 2 runs (8 atoms, 245 k-points): 24 s (bands at 3 k-points) and 51 s (bands at 105 k-points) on 4 vCPUs (Intel Xeon).", "r²SCAN single point with band energies (8 atoms, 245 k-points, bands at 336 k-points): 27 s on 16 vCPUs (Intel Xeon).", "r²SCAN+SOC single point with band energies, 4 runs (8 atoms, 245 k-points): from 23 s (bands at 19 k-points) to 37 s (bands at 74 k-points) on 16 vCPUs (Intel Xeon), summing to 1.9 min.", "BoltzTraP2, band interpolation and Boltzmann transport (8 atoms, 10 bands, 176 irreducible k-points): 11 s on 4 vCPUs (AMD EPYC).", "BoltzTraP2, band interpolation and search for valleys (8 atoms, 10 bands, 176 irreducible k-points): 12 s on 4 vCPUs (AMD EPYC).", "Together these used 47 vCPU-minutes."]}}